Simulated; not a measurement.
{"formula": "MgGeSb2", "space_group": "I-42d", "property": "point defect", "of": {"defect": "Ge vacancy"}, "method": {"name": "HSE06 supercell at one k-point, with the atoms held where r²SCAN+rVV10 left them after a search in PBEsol, and corrected for its size", "program": "VASP 6.6.1, with our DFT code for the band gap and the permittivities, our DFT code for the step to the valence-band top, and pydefect 0.10.1 for the correction", "known_error": "This sort of defect wasn't checked systematically, but donors' levels deeper than 0.1 eV were 0.3 eV from measured ones on average, and anion vacancies' 0.5 eV. Any check of this hybrid's levels against measurement, here or in the notes, used r²SCAN's step from the supercell's highest filled level to the valence-band top. None was repeated with the hybrid's own step, which is used here. That step is calculated in our DFT code, and is taken to be the same in VASP."}, "notes": ["Charges from +2 to −4 were calculated, in a supercell of 48 atoms whose images lie 11.8 Å apart. There, at one mean-value k-point, away from Γ, VASP relaxed 41 defect structures with PBEsol, and then, with r²SCAN+rVV10, the best at each charge that the defect held. A relaxation stops, often at its first step in the second functional, once it is predicted to gain under 4 meV more in the first or 8 meV in the second, and that gain is counted. One that runs out of steps may have up to 50 meV left. The size correction (after Kumagai and Oba) uses a static permittivity of 14.1 to 14.9 by axis.", "The remaining notes are on the crystal's structure and ground state.", "Without spin–orbit coupling, a narrow gap in r²SCAN+rVV10 of a compound of Sb, Te, Hg or Tl can be too wide as well as too narrow.", "With spin–orbit coupling a gap in r²SCAN+rVV10 is usually too narrow, so it needn't be nearer the real one than the gap without."], "caution": "Some of these results are doubtful; see the notes after them.", "values": {"host_band_gap_eV": 1.0, "stable_charges": [0, -2], "further_charges_may_be_stable": true, "transition_levels": [{"charges": "0/-2", "above_valence_band_eV": 0.76, "below_conduction_band_eV": 0.24}]}, "structure": {"cell": {"a": 6.41, "c": 12.089}, "sites": [["Mg", "4a", 0, 0, 0], ["Ge", "4b", 0, 0, 0.5], ["Sb", "8d", 0.2717, 0.25, 0.125]], "relaxed_in": "r²SCAN+rVV10", "starting_structure": "a calculated one from the Alexandria database"}, "ground_state": {"method": "r²SCAN+rVV10", "program": "our DFT code", "energy_above_hull_meV_per_atom": 94, "magnetic_order": "none"}, "notes_on_the_results": {"notes": ["VASP then ran HSE06 on six of the defect's structures and on the perfect cell, with the atoms held. Those are the states that were stable in r²SCAN or might become so, and the hybrid hasn't tested any other charge. The valence-band top is the perfect cell's highest level, moved by HSE06's own step from its k-point to the true top, and the gap of 1.0 eV is HSE06's by our DFT code. These values leave out spin–orbit coupling, which narrows the ground state's gap by 0.16 eV. The step from the perfect cell's highest filled level to the valence-band top is 0.39 eV, by two HSE06 runs in our DFT code on r²SCAN+rVV10's structures: the perfect supercell at its one k-point, and the crystal's own cell on a k-mesh. Having only one k-point shifts that level, usually downwards through the exact exchange, and counting the step from it cancels that error.", "A hybrid can put a charge's structures and spins in another order than r²SCAN+rVV10 does, and tends to favour bonds between anions. So any other one that r²SCAN+rVV10 had relaxed was to be repeated too, if by r²SCAN+rVV10's differences of energy it would come within 0.2 eV of being stable in HSE06, within 0.5 eV at a charge that HSE06 hadn't yet run, or within 0.8 eV where it has more such bonds than r²SCAN+rVV10's choice. None came so near.", "As the Fermi level rises through the gap, the defect's charge goes from 0 to −2. (0/−2) lies 0.76 eV above the valence-band top and 0.24 eV below the conduction-band bottom. It takes more than one electron at once (negative U), and there the charge −1 lies 0.46 eV higher. No positive state was found to be stable in the gap (though the crossing (+2/0) lies only 0.01 eV inside the valence band).", "Counting from the valence-band top, the study from r²SCAN+rVV10's energies, in the same gap, has (0/−2) at 0.65 eV.", "At a charge of −2, one Sb atom nearby moves 1.3 Å towards the site, and then has 2 Mg at 2.88 to 3.05 Å, 2 Sb at 2.93 to 2.97 Å and 1 Ge at 3.31 Å, while one other Sb atom moves 1.0 Å towards the site, and 4 atoms have between them formed 3 Sb–Sb bonds of 2.93 to 3.01 Å. At a charge of 0, one Sb atom nearby moves 2.4 Å, into the empty site, and then has 3 Sb at 2.82 to 2.88 Å.", "At a charge of −2 or above, the vacancy's holes can bond the anions around it in many ways. So further starting structures brought those anions together, or moved one towards the empty site. The most promising new structures, if any, were also relaxed in r²SCAN+rVV10, and count where it finds them clearly lower. A still lower one isn't ruled out. That near the conduction-band bottom, and at so high a charge, (0/−2) may not lie in the gap at all, given the error of the correction for the cell's size.", "At a charge of 0 it has in effect become Sb on Ge's site beside a vacancy of Sb. No barrier to that change was calculated, so a plain vacancy may persist, with other levels. Only the nearest neighbours are listed, so longer bonds may be left out.", "The study in r²SCAN has these doubts, which the hybrid hasn't tested. With the Fermi level at the conduction-band bottom, Mg on Ge's site and a distant vacancy of Mg together cost 0.9 eV less, so there this vacancy may turn into such a pair."]}, "run_times": {"this_property": ["Our DFT code, r²SCAN single point, 2 runs (8 atoms): 8 s (36 k-points) and 11 s (147 k-points) on 4 vCPUs (AMD EPYC).", "Our DFT code, r²SCAN single point with band energies, 2 runs (8 atoms, 5×5×5 k-mesh): 9 s (bands at 7 k-points) and 21 s (bands at 61 k-points) on 4 vCPUs (AMD EPYC).", "Our DFT code, HSE06 single point with band energies (8 atoms, 75 k-points, bands at 3 k-points): 64 s on 16 vCPUs (AMD EPYC).", "Our DFT code, r²SCAN single point with band energies (8 atoms, 75 k-points, bands at 4 k-points): 7 s on 4 vCPUs (AMD EPYC).", "Our DFT code, r²SCAN DFPT Γ-point phonons, permittivity and Born charges with their ground state (8 atoms, 147 k-points, further k-points of its own for the field's response): 59 s on 16 vCPUs (AMD EPYC).", "pydefect, finite-size charge corrections, 42 runs: 2 to 3 s each on 4 vCPUs, summing to 1.8 min.", "Our DFT code, HSE06 single point of the perfect supercell for the step to the valence-band top (48 atoms, 1 k-point): 10 s on 16 vCPUs (Intel Xeon).", "Our DFT code, HSE06 single point with band edges for the step to the valence-band top (8 atoms, 100 k-points): 11 s on 16 vCPUs (Intel Xeon).", "Its runs, timed or not, include those on the perfect crystal, and the semilocal search for the defect's structures."]}}